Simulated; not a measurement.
{"formula": "La3CuGeSe7", "space_group": "P6_3", "property": "an insulator's quasiparticle gap, as photoemission measures it", "method": {"name": "G₀W₀, starting from the crystal as relaxed in r²SCAN+rVV10", "program": "dft", "settings": {"start": "r²SCAN"}, "as_run": ["G₀W₀ from r²SCAN, by the DFT code, on the structure that r²SCAN+rVV10 relaxed in the DFT code, with the screening's full dependence on frequency and without spin–orbit coupling or phonons. G₀W₀'s gap includes the effect of the self-energy's off-diagonal terms."], "by_quantity": ["band gap, least direct gap: G₀W₀ from r²SCAN"], "in_general": "One step of many-body perturbation theory corrects a starting functional's band edges for screened exchange and correlation. Excitons, phonons and spin–orbit coupling, which usually lower absorption edges, are left out. Started from r²SCAN it averaged 0.1 eV above 24 simple solids' measured gaps, and started from HSE06 0.3, scattering by 0.2. Those tests extrapolated the basis, where this calculation takes the DFT code's correction for it, and their errors needn't hold where compact d or f levels form a band edge. None of these tests had the self-energy's off-diagonal terms. The DFT code calculates the quasiparticle levels. Our own scripts extrapolate them in k-points, apply the DFT code's correction for the incomplete basis and the effect of its off-diagonal terms, interpolate the corrections onto the crystal's denser bands, and for heavy atoms may estimate spin–orbit coupling from its effect in r²SCAN."}, "caution": "Some of these results are doubtful; see the notes after them.", "values": {"band_gap_by_G₀W₀_from_r²SCAN_in_eV": 2.38, "least_direct_gap_by_G₀W₀_from_r²SCAN_in_eV": 2.42, "excess_of_the_least_direct_gap_over_the_band_gap_by_G₀W₀_from_r²SCAN_in_eV": 0.04}, "structure": {"cell": {"a": 10.718, "c": 6.154}, "sites": [["La", "6c", 0.1306, 0.3562, 0], ["Cu", "2a", 0, 0, 0.0274], ["Ge", "2b", "1/3", "2/3", 0.4147], ["Se", "2b", "1/3", "2/3", 0.7924], ["Se", "6c", 0.0926, 0.2524, 0.5165], ["Se", "6c", 0.1006, 0.5797, 0.2644]], "relaxed_in": "r²SCAN+rVV10", "starting_structure": "a measured one from the Crystallography Open Database"}, "notes_on_the_results": {"notes": ["G₀W₀ from r²SCAN, by the DFT code, on the structure that r²SCAN+rVV10 relaxed in the DFT code, with the screening's full dependence on frequency and without spin–orbit coupling or phonons. G₀W₀'s gap includes the effect of the self-energy's off-diagonal terms.", "Band gap by G₀W₀: 2.38 eV, indirect, from a point near k = (0, 0, 0.14) to a point near k = (0, 0, 0.33). At their nearest, the two edges' k-points lie 0.19 Å⁻¹ apart. The least direct gap is 2.42 eV, at a point near k = (0, 0, 0.32). Here k is in the reciprocal axes of the conventional cell.", "In r²SCAN without rVV10, G₀W₀'s two edge states lie 1.54 eV apart. With bare exact exchange in place of r²SCAN's exchange and correlation they would lie 9.0 eV apart, so screening and the bands' mixing together take back 6.6 eV. The quasiparticles' weights Z are 0.75 at the top and 0.78 at the bottom.", "Convergence: 12 k-points, with the screening and the empty bands cut off at 100 eV, give an unconverged 2.33 eV between the two states that form the edges once the basis is corrected, but before the bands mix. Extrapolating the mesh, from 2 and 12 points, changes that by +0.01 eV. The DFT code's own correction for the incomplete basis, taken from two further runs on that finer mesh, one without it and one with it and with the program's own choice of bands and screening cutoff, changes it by +0.13 eV. The self-energy's off-diagonal terms, which let the bands mix, are from one more run on that mesh, with more bands, and change the gap by −0.09 eV. An edge lies between the mesh's points, where the correction is interpolated. The numerical error is about ±0.25 eV, mostly from the basis. That error's share from the basis isn't measured for this crystal, but is taken as 40% of the correction, and at least 0.25 eV. That of the mixing is taken as 1% of the gap.", "r²SCAN can mix the empty f levels of La with the d levels, which the off-diagonal terms can undo. The weights Z, the gaps between the same states and any remark on the bands' order are for the states before they mix. The compact d and f levels of Cu and La converge very slowly with the basis in GW, so where they form a band edge, the gap rests on the DFT code's correction for that basis, and may be off by a few tenths of an eV. Spin–orbit coupling narrows r²SCAN's gap by 0.08 eV, and with its effect on each edge G₀W₀ would give about 2.30 eV.", "The self-energy's off-diagonal terms, which G₀W₀ usually leaves out, are included here. They change its band gap by −0.09 eV, and that figure may be off by an amount that isn't measured for this crystal."], "on_the_method": {"caveats": ["r²SCAN can mix the empty f levels of La with the d levels, which the off-diagonal terms can undo. The weights Z, the gaps between the same states and any remark on the bands' order are for the states before they mix. The compact d and f levels of Cu and La converge very slowly with the basis in GW, so where they form a band edge, the gap rests on the DFT code's correction for that basis, and may be off by a few tenths of an eV.", "The self-energy's off-diagonal terms, which G₀W₀ usually leaves out, are included here. They change its band gap by −0.09 eV, and that figure may be off by an amount that isn't measured for this crystal.", "An edge lies between the mesh's points, where the correction is interpolated. The numerical error is about ±0.25 eV, mostly from the basis. That error's share from the basis isn't measured for this crystal, but is taken as 40% of the correction, and at least 0.25 eV. That of the mixing is taken as 1% of the gap."], "uncertainty_of_the_calculation": {"band gap": "0.25 eV"}}}, "run_times": {"this_calculation": ["G₀W₀@r²SCAN quasiparticle energies with their ground state (24 atoms, 2 k-points, 1,568 bands, 100 eV screening cutoff): 1.7 min on 4 vCPUs (Intel Xeon).", "G₀W₀@r²SCAN quasiparticle energies with their ground state (24 atoms, 12 k-points, 1,568 bands, 100 eV screening cutoff): 3.6 min on 16 vCPUs (Intel Xeon).", "G₀W₀@r²SCAN quasiparticle energies without the basis correction, with their ground state (24 atoms, 12 k-points, 1,568 bands, 100 eV screening cutoff): 2.5 min on 16 vCPUs (Intel Xeon).", "G₀W₀@r²SCAN quasiparticle energies with the basis correction, with their ground state (24 atoms, 12 k-points, 1,031 bands, 100 eV screening cutoff): 3.3 min on 16 vCPUs (Intel Xeon).", "G₀W₀@r²SCAN quasiparticle energies with the basis correction and off-diagonal terms, with their ground state (24 atoms, 12 k-points, 1,211 bands, 100 eV screening cutoff): 27 min on 16 vCPUs (Intel Xeon).", "r²SCAN+rVV10 single point with band energies (24 atoms, 36 k-points, bands at 1 k-point): 56 s on 4 vCPUs (Intel Xeon).", "r²SCAN+rVV10 single point with band energies (24 atoms, 36 k-points, bands at 6 k-points): 20 s on 16 vCPUs (AMD EPYC).", "r²SCAN single point (24 atoms, 36 k-points): 44 s on 4 vCPUs (AMD EPYC).", "r²SCAN single point (24 atoms, 96 k-points): 24 s on 16 vCPUs (AMD EPYC).", "r²SCAN single point with band energies, 2 runs (24 atoms, 36 k-points): 26 s (bands at 18 k-points) and 40 s (bands at 38 k-points) on 16 vCPUs (AMD EPYC).", "r²SCAN single point with band energies (24 atoms, 36 k-points, bands at 6 k-points): 83 s on 4 vCPUs (Intel Xeon).", "r²SCAN+SOC single point with band energies (24 atoms, 36 k-points, with a search for the band edges over many further k-points): 64 s on 16 vCPUs (AMD EPYC).", "Together these used 11 vCPU-hours."]}}